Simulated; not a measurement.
{"formula": "KTl2NdI6", "space_group": "R3", "property": "band gap", "method": {"name": "HSE06, without phonons or spin–orbit coupling, but for the values that name the coupling", "program": "our DFT code", "known_error": "In our tests on ten halides of Tl or Pb, HSE06 without spin–orbit coupling missed the measured gap by 0.3 eV on average, either way."}, "notes": ["Real 4f levels can lie within the gap, and absorb light below it.", "In our tests on five halides of Tl or Pb, HSE06's gap with the coupling was 0.4 to 1.0 eV narrower than the measured one.", "Coordinates of k are in the reciprocal axes of the conventional cell.", "The remaining notes are on the crystal's structure and ground state.", "Nd is calculated as trivalent, with its 4f electrons held in the core, so their moment and levels are left out. Its PAW file is pslibrary's, regenerated with an added f projector that was set by agreement with VASP.", "The ground state's values with spin–orbit coupling are our DFT code's without it, plus the changes that VASP finds in r²SCAN, since our DFT code can't add it with our PAW files that hold 4f electrons in the core."], "caution": "The crystal's structure or ground state is in some doubt; see the notes after the results.", "structure": {"cell": {"a": 8.646, "c": 21.439}, "sites": [["K", "3a", 0, 0, 0], ["Tl", "3a", 0, 0, 0.2027], ["Tl", "3a", 0, 0, 0.7193], ["Nd", "3a", 0, 0, 0.512], ["I", "9b", 0.0018, 0.7166, 0.6027], ["I", "9b", 0.0577, 0.3439, 0.1002]], "relaxed_in": "r²SCAN+rVV10", "starting_structure": "a calculated one from the Alexandria database"}, "values": {"band_gap_eV": 3.7, "gap_type": "indirect", "valence_top_at": "Γ", "conduction_bottom_at": "zone-boundary point k = (0.5, 0, 0.5)", "least_direct_gap_eV": 3.76, "least_direct_gap_at": "Γ", "band_gap_with_spin_orbit_eV": 3.52, "least_direct_gap_with_spin_orbit_eV": 3.57}, "ground_state": {"method": "r²SCAN+rVV10", "program": "our DFT code", "energy_above_hull_meV_per_atom": 66, "band_gap_eV": 3.24, "band_gap_with_spin_orbit_eV": 3.06, "magnetic_order_without_4f_moments": "none"}, "notes_on_the_results": {"notes": ["The gap with spin–orbit coupling is HSE06's, less the 0.18 eV that the coupling takes from the gap in VASP's r²SCAN on this structure. That is only an estimate, and may be too wide, since VASP's band edges weren't searched for. The least direct gap with it is estimated in the same way. The coupling can't be added in our DFT code, since our PAW files with 4f electrons in the core are only scalar-relativistic.", "The remaining notes are on the crystal's structure and ground state.", "The ground state's band edges weren't searched for again with spin–orbit coupling, so its gap with that may be too wide."]}, "run_times": {"this_property": ["Our DFT code, HSE06 single point with band energies (10 atoms, 16 k-points, bands at 2 k-points): 1.9 min on 16 vCPUs (Intel Xeon)."]}}